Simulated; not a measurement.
{"material": "amorphous SiO₂/largely crystalline HfO₂ with an oxide layer of Po, at 3.6×10¹⁴ cations/cm²", "family": "thinner and thicker dipole layers between amorphous silica and largely crystalline hafnia", "design": {"dopant": "Po", "codopant": null, "share": 50, "cations": 4}, "added_cations_1e14_per_cm2": {"Po": 3.63}, "method": "Learned potentials made this structure. NEP89 quenched the two films, and PET-MAD relaxed them, and then, with every mass set to 25 u, melted the middle of the stack at 5000 K, held it at 3200 K for 4.5 ps, cooled it to 1400 K in 9 ps and then to 100 K, and relaxed it. r²SCAN at 500 eV (PAW, Γ point, dipole correction) then relaxed it for up to 12 steps, towards 0.12 eV/Å. Atoms tagged 0 stayed where the potentials put them, and those tagged 2 moved as one body. The undoped stacks' and crystalline oxides' values were calculated beforehand in the DFT code, with the same PAW files. A threshold shift is the vacuum step of a blank, which is the same stack with a layer of HfO₂, less this stack's. The blank's layer has as many cations as this one. What HSE06 adds to the blank is taken from a blank with eight. No cell was tested for whether bonds still join the silica to the hafnia.", "check_against_measurements": "At this dose the method failed its check. With La, Al and Y, mean shifts from the blank were 0.165 V off, where predicting no shift gives 0.166, though the three came out in the measured order. From the stack with no layer, which wasn't the check's zero, they were 0.05 V off. The measured values were interpolated or scaled from other doses, and the other elements and quantities are unchecked at this one. No measured shift was compared for Po.", "limits": "There is no silicon channel, gate metal or fixed charge, and the layer was put at the interface by hand. The potentials have no explicit long-range electrostatics. PET-MAD's energies favour large dipoles more than r²SCAN's do, so it probably exaggerates differences between layers. The slab's free faces can set its gap. The melt's height is fixed by an assumed volume for each oxide, which the added thickness mostly repeats.", "note": "This is one small glass. Its step scatters from glass to glass by 0.6 to 1.2 V, depending on the layer, so only the mean of many is a prediction. A state's shares are as the DFT code divides it among the atoms, and another division would give other shares.", "zero_of_the_shifts": "The blank only adds HfO₂ to HfO₂, which should shift nothing, yet its vacuum step lies 0.21 ± 0.05 V from that of the stack with no layer, for an unknown cause. So the zero of these shifts is unsure by about that much, and those from the blank were mostly more negative than the measured ones.", "threshold_shift_of_all_cells_V": {"mean": -0.795, "standard_error": 0.072, "cells": 125, "mean_from_the_stack_with_no_layer": -0.567}, "r2SCAN": {"vacuum_step_hafnia_less_silica_eV": -0.403, "slab_gap_eV": 3.276, "highest_filled_state_shares": {"O": 0.95, "Si": 0.0, "Hf": 0.04, "Po": 0.01}, "lowest_empty_state_shares": {"O": 0.45, "Si": 0.01, "Hf": 0.06, "Po": 0.49}, "threshold_shift_V": -1.462, "largest_force_left_eV_per_angstrom": 0.072, "dopants": {"Po": {"effective_coordination_number": 3.48, "oxygen_bond_angstrom": 2.055, "share_of_its_oxygens_on_Si": 0.07, "share_of_its_oxygens_on_Hf": 0.93}}, "Si_O_Si_bridges": 47, "oxygens_on_one_Si": 2, "O_O_bonds": 0}, "structure_from_the_learned_potentials": {"cell_angstrom": [10.5, 10.5, 28.0], "elements": "O Si O O Si Si O O O O O Si O Si O Si O O Si O O O O Si Si O Si O Si O Si O O O Si Si O O Si O O O Si O Si O Si Si Si O O O Si Si O O O Si O O O O O O O Si O O O O O O O O O Hf Hf O O O O O O O O Hf O O O O O O O Hf O O O O O O Hf Hf O O O O Hf O Hf Hf O O O Hf Hf O O O O Hf O O O Hf O Hf O O O Hf Hf Hf O Hf O Hf O Hf Hf Hf Hf O O Hf Po Po O O O O Po O Po O O O", "tags": "100000110010011000101101101111001010101110010001001100001110001000001010212211122222122112221212211112211111122111121221112122222222221111221111111111111111", "positions_angstrom": [[8.415, 9.426, 9.542], [5.124, 1.172, 6.148], [5.323, 3.706, 8.486], [8.865, 1.651, 5.851], [7.66, 2.62, 6.37], [10.136, 1.412, 6.821], [7.653, 1.269, 12.279], [3.604, 0.526, 10.296], [8.237, 4.099, 6.117], [4.528, 6.225, 8.492], [0.384, 8.437, 12.412], [8.641, 9.618, 7.978], [7.549, 8.554, 5.126], [3.394, 1.05, 11.822], [2.938, 2.623, 11.858], [0.167, 6.698, 8.512], [8.772, 8.165, 7.276], [3.753, 8.69, 8.953], [2.815, 9.975, 9.344], [9.89, 0.076, 7.699], [9.755, 4.37, 10.063], [4.911, 1.074, 12.44], [0.75, 8.021, 7.716], [9.45, 7.657, 12.582], [0.958, 9.815, 11.743], [2.434, 0.303, 8.012], [7.291, 8.736, 10.485], [8.186, 8.041, 11.625], [2.218, 3.61, 10.794], [3.341, 4.32, 9.884], [5.025, 7.752, 8.536], [9.002, 6.321, 5.307], [6.139, 1.873, 10.232], [10.246, 2.674, 7.85], [9.215, 1.542, 11.853], [6.013, 2.256, 8.683], [10.129, 0.206, 11.884], [3.163, 4.462, 7.089], [10.193, 2.912, 9.469], [1.396, 4.837, 11.469], [6.318, 9.849, 11.106], [3.552, 1.296, 5.768], [1.809, 5.321, 6.786], [2.242, 0.073, 12.478], [9.44, 5.14, 6.336], [1.423, 5.681, 8.339], [2.34, 0.419, 6.402], [10.467, 5.471, 11.021], [8.935, 7.883, 5.667], [7.305, 10.165, 7.253], [1.497, 9.536, 10.218], [8.332, 8.634, 18.306], [4.047, 4.688, 8.48], [1.264, 8.144, 6.167], [5.156, 1.198, 7.786], [0.493, 4.634, 6.066], [6.274, 7.798, 9.613], [6.265, 0.896, 11.535], [9.207, 1.912, 10.258], [9.471, 5.82, 7.813], [0.996, 1.225, 5.996], [10.416, 8.448, 5.263], [9.746, 6.052, 12.336], [2.024, 6.709, 5.92], [6.22, 2.295, 5.658], [6.49, 9.203, 6.205], [7.465, 2.416, 7.974], [5.609, 8.139, 7.06], [10.478, 6.843, 10.093], [2.268, 9.375, 5.879], [1.24, 2.675, 9.916], [5.518, 10.246, 5.47], [4.385, 5.022, 22.824], [5.584, 5.051, 19.241], [6.87, 10.271, 21.056], [8.344, 3.271, 22.443], [6.866, 5.167, 17.458], [6.134, 10.174, 17.367], [3.282, 7.829, 15.626], [1.62, 3.268, 21.057], [4.387, 8.52, 22.82], [6.867, 3.272, 21.061], [9.592, 3.28, 20.856], [4.388, 1.521, 22.821], [3.006, 5.183, 18.857], [5.755, 5.022, 21.351], [4.345, 10.273, 20.864], [8.468, 6.406, 16.716], [2.942, 5.061, 16.026], [1.62, 6.768, 21.06], [1.945, 1.516, 22.871], [9.64, 1.523, 22.809], [8.189, 1.373, 18.575], [0.506, 5.018, 21.342], [7.723, 0.81, 15.692], [7.199, 8.522, 22.872], [1.944, 5.016, 22.872], [4.924, 1.62, 15.73], [0.294, 4.958, 19.201], [3.086, 10.423, 17.272], [9.624, 10.395, 18.764], [0.509, 8.517, 21.34], [4.341, 6.773, 20.865], [5.297, 6.645, 17.154], [7.337, 5.033, 12.992], [5.282, 3.682, 17.113], [3.557, 2.978, 15.647], [2.998, 8.266, 18.498], [1.494, 4.786, 17.526], [0.51, 1.517, 21.34], [7.2, 1.52, 22.871], [5.2, 1.576, 18.984], [0.708, 6.657, 17.252], [6.498, 1.747, 16.986], [4.198, 3.462, 18.781], [1.945, 8.519, 22.871], [0.211, 8.578, 19.209], [6.869, 6.771, 21.061], [1.622, 10.269, 21.054], [9.59, 6.829, 18.542], [8.909, 7.643, 14.103], [5.453, 8.448, 19.303], [9.638, 5.023, 22.817], [9.27, 3.2, 18.671], [9.64, 8.52, 22.812], [8.346, 6.769, 22.444], [4.34, 3.276, 20.866], [9.592, 6.772, 20.855], [7.198, 5.021, 22.874], [3.09, 3.267, 22.45], [8.346, 10.27, 22.441], [5.757, 1.52, 21.349], [9.596, 10.272, 20.855], [3.092, 10.267, 22.447], [1.747, 2.547, 14.832], [8.361, 5.787, 14.709], [0.195, 1.549, 19.235], [4.283, 6.791, 18.844], [3.092, 6.767, 22.45], [5.758, 8.522, 21.349], [4.547, 10.11, 18.597], [2.736, 2.948, 17.549], [8.317, 5.135, 18.905], [4.446, 6.191, 15.34], [10.237, 2.552, 15.006], [7.891, 9.335, 16.329], [9.841, 4.504, 14.795], [0.048, 3.391, 17.105], [4.471, 4.205, 14.198], [4.865, 6.679, 13.362], [5.421, 4.94, 12.544], [6.506, 5.492, 15.388], [1.932, 8.75, 16.83], [9.882, 2.617, 12.832], [9.821, 10.062, 16.735], [7.811, 3.383, 17.085]]}, "structure_after_r2SCAN": {"cell_angstrom": [10.5, 10.5, 28.0], "elements": "O Si O O Si Si O O O O O Si O Si O Si O O Si O O O O Si Si O Si O Si O Si O O O Si Si O O Si O O O Si O Si O Si Si Si O O O Si Si O O O Si O O O O O O O Si O O O O O O O O O Hf Hf O O O O O O O O Hf O O O O O O O Hf O O O O O O Hf Hf O O O O Hf O Hf Hf O O O Hf Hf O O O O Hf O O O Hf O Hf O O O Hf Hf Hf O Hf O Hf O Hf Hf Hf Hf O O Hf Po Po O O O O Po O Po O O O", "tags": "100000110010011000101101101111001010101110010001001100001110001000001010212211122222122112221212211112211111122111121221112122222222221111221111111111111111", "positions_angstrom": [[8.397, 9.432, 9.538], [5.124, 1.172, 6.148], [5.323, 3.706, 8.486], [8.865, 1.651, 5.851], [7.66, 2.62, 6.37], [10.136, 1.412, 6.821], [7.629, 1.236, 12.257], [3.583, 0.514, 10.292], [8.237, 4.099, 6.117], [4.528, 6.225, 8.492], [0.365, 8.418, 12.408], [8.641, 9.618, 7.978], [7.549, 8.554, 5.126], [3.369, 1.032, 11.817], [2.937, 2.61, 11.844], [0.167, 6.698, 8.512], [8.772, 8.165, 7.276], [3.753, 8.69, 8.953], [2.804, 9.962, 9.341], [9.89, 0.076, 7.699], [9.75, 4.367, 10.054], [4.885, 1.041, 12.431], [0.75, 8.021, 7.716], [9.428, 7.64, 12.579], [0.928, 9.789, 11.717], [2.434, 0.303, 8.012], [7.281, 8.723, 10.478], [8.174, 8.005, 11.601], [2.205, 3.597, 10.79], [3.323, 4.304, 9.869], [5.025, 7.752, 8.536], [9.002, 6.321, 5.307], [6.112, 1.853, 10.227], [10.246, 2.674, 7.85], [9.19, 1.513, 11.837], [6.013, 2.256, 8.683], [10.083, 0.16, 11.813], [3.163, 4.462, 7.089], [10.176, 2.902, 9.473], [1.391, 4.831, 11.461], [6.294, 9.823, 11.102], [3.552, 1.296, 5.768], [1.809, 5.321, 6.786], [2.198, 0.067, 12.454], [9.44, 5.14, 6.336], [1.423, 5.681, 8.339], [2.34, 0.419, 6.402], [10.461, 5.464, 11.019], [8.935, 7.883, 5.667], [7.305, 10.165, 7.253], [1.487, 9.502, 10.2], [8.175, 8.645, 18.266], [4.047, 4.688, 8.48], [1.264, 8.144, 6.167], [5.156, 1.198, 7.786], [0.493, 4.634, 6.066], [6.27, 7.786, 9.605], [6.237, 0.87, 11.528], [9.175, 1.913, 10.245], [9.471, 5.82, 7.813], [0.996, 1.225, 5.996], [10.416, 8.448, 5.263], [9.738, 6.041, 12.331], [2.024, 6.709, 5.92], [6.22, 2.295, 5.658], [6.49, 9.203, 6.205], [7.465, 2.416, 7.974], [5.609, 8.139, 7.06], [10.475, 6.837, 10.089], [2.268, 9.375, 5.879], [1.217, 2.656, 9.929], [5.518, 10.246, 5.47], [4.225, 5.021, 22.789], [5.448, 5.045, 19.193], [6.709, 10.27, 21.021], [8.184, 3.271, 22.408], [6.738, 5.157, 17.416], [5.989, 10.169, 17.3], [3.162, 7.853, 15.544], [1.459, 3.267, 21.022], [4.227, 8.519, 22.786], [6.706, 3.272, 21.026], [9.432, 3.279, 20.821], [4.227, 1.52, 22.786], [2.874, 5.168, 18.822], [5.594, 5.021, 21.316], [4.184, 10.272, 20.829], [8.362, 6.408, 16.694], [2.827, 5.077, 15.98], [1.459, 6.767, 21.025], [1.785, 1.515, 22.836], [9.479, 1.523, 22.774], [8.053, 1.358, 18.502], [0.346, 5.018, 21.308], [7.633, 0.812, 15.656], [7.039, 8.522, 22.837], [1.784, 5.015, 22.838], [4.818, 1.619, 15.638], [0.153, 4.962, 19.149], [2.945, 10.393, 17.233], [9.492, 10.384, 18.738], [0.349, 8.516, 21.305], [4.181, 6.773, 20.83], [5.157, 6.63, 17.108], [7.308, 5.031, 12.964], [5.153, 3.668, 17.065], [3.457, 2.986, 15.612], [2.837, 8.205, 18.429], [1.377, 4.791, 17.498], [0.349, 1.517, 21.305], [7.04, 1.52, 22.836], [5.058, 1.57, 18.933], [0.604, 6.669, 17.219], [6.375, 1.739, 16.916], [4.072, 3.451, 18.746], [1.785, 8.519, 22.836], [0.068, 8.568, 19.166], [6.708, 6.77, 21.026], [1.462, 10.268, 21.02], [9.474, 6.823, 18.511], [8.855, 7.646, 14.086], [5.3, 8.446, 19.256], [9.478, 5.023, 22.782], [9.135, 3.188, 18.635], [9.479, 8.519, 22.777], [8.185, 6.769, 22.409], [4.179, 3.276, 20.831], [9.432, 6.772, 20.82], [7.037, 5.02, 22.839], [2.93, 3.266, 22.415], [8.185, 10.269, 22.406], [5.596, 1.52, 21.314], [9.435, 10.271, 20.82], [2.932, 10.267, 22.412], [1.642, 2.563, 14.791], [8.275, 5.788, 14.698], [0.047, 1.546, 19.19], [4.154, 6.779, 18.815], [2.931, 6.766, 22.415], [5.597, 8.521, 21.314], [4.413, 10.107, 18.551], [2.612, 2.948, 17.503], [8.177, 5.123, 18.867], [4.316, 6.222, 15.294], [10.152, 2.551, 15.01], [7.779, 9.356, 16.32], [9.731, 4.478, 14.762], [-0.072, 3.378, 17.068], [4.367, 4.213, 14.148], [4.822, 6.692, 13.304], [5.388, 4.95, 12.564], [6.406, 5.509, 15.341], [1.81, 8.722, 16.769], [9.864, 2.547, 12.841], [9.722, 10.036, 16.701], [7.693, 3.384, 17.024]]}, "run_times": ["melt and quench of 2 cells with the learned potential PET-MAD, 64 runs (156 atoms): 1,996 to 5,693 s each on 4 vCPUs (AMD EPYC, Intel Xeon).", "r²SCAN relaxation, 128 runs (156 atoms): 351 to 2,498 s each on 16 vCPUs (AMD EPYC, Intel Xeon).", "HSE06 single point, 4 runs (156 atoms): 860 to 1,402 s each on 16 vCPUs (AMD EPYC, Intel Xeon)."]}